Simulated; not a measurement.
{"formula": "Rb2NaIn3Br6", "space_group": "C2/m", "property": "electric field gradients and quadrupole couplings", "method": {"name": "r²SCAN+rVV10", "program": "dft", "known_error": "In our tests on 74 crystals, 83 quadrupole couplings of various elements lay typically 10% from the measured ones, and within 25% four times in five, though small ones can be far off."}, "notes": ["The gradients are for atoms at rest. Vzz is the tensor's principal value of largest size. A coupling is the size of eQVzz/h, for the isotope's tabulated quadrupole moment Q (Stone, IAEA, INDC(NDS)-0833, 2021). A site's number counts its element's sites in the structure's order.", "Spin–orbit coupling is left out, which can move the gradients at and beside In. In our tests it moved some heavy elements' by next to nothing, and Bi's in Bi₂Se₃ by over half.", "The remaining notes are on the crystal's structure and ground state.", "The gap of a halide in r²SCAN+rVV10 is typically 25 to 35% too narrow, by our tests."], "caution": "Some of these results are doubtful; see the notes after them.", "structure": {"cell": {"a": 8.132, "b": 13.828, "c": 7.958, "beta": 109.05}, "sites": [["Rb", "4g", 0, 0.3358, 0], ["Na", "2a", 0, 0, 0], ["In", "2d", 0, 0.5, 0.5], ["In", "4h", 0, 0.1703, 0.5], ["Br", "4i", 0.217, 0, 0.7378], ["Br", "8j", 0.2245, 0.1482, 0.2331]], "relaxed_in": "r²SCAN+rVV10", "starting_structure": "a calculated one from the Alexandria database"}, "values": {"sites": {"Rb": {"Vzz_1e21_V_per_m2": -1.22, "asymmetry": 0.79, "isotope": "87Rb", "quadrupole_coupling_size_MHz": 3.93, "highest_NQR_line_MHz": 2.16}, "Na": {"Vzz_1e21_V_per_m2": 0.54, "asymmetry": 0.3, "isotope": "23Na", "quadrupole_coupling_size_MHz": 1.36, "highest_NQR_line_MHz": 0.692}, "In1": {"Vzz_1e21_V_per_m2": -3.09, "asymmetry": 0.95, "isotope": "115In", "quadrupole_coupling_size_MHz": 57.7, "highest_NQR_line_MHz": 8.87}, "In2": {"Vzz_1e21_V_per_m2": 2.02, "asymmetry": 0.39, "isotope": "115In", "quadrupole_coupling_size_MHz": 37.6, "highest_NQR_line_MHz": 6.19}, "Br1": {"Vzz_1e21_V_per_m2": -1.78, "asymmetry": 0.69, "Vzz_axis": "at 23° to its shortest bond (to Na)", "isotope": "79Br", "quadrupole_coupling_size_MHz": 13.3, "highest_NQR_line_MHz": 7.16}, "Br2": {"Vzz_1e21_V_per_m2": -1.87, "asymmetry": 0.32, "Vzz_axis": "at 43° to its shortest bond (to Na)", "isotope": "79Br", "quadrupole_coupling_size_MHz": 14.0, "highest_NQR_line_MHz": 7.1}}}, "ground_state": {"method": "r²SCAN+rVV10", "program": "dft", "energy_above_hull_meV_per_atom": 64, "magnetic_order": "none"}, "notes_on_the_results": {"notes": ["By Löwdin's projections, Br1's p orbital along the axis of Vzz holds 1.86 electrons, and the two across it 1.83 each on average; Br2's p orbital along the axis of Vzz holds 1.88 electrons, and the two across it 1.85 each on average. These counts move charge from anions to cations, so they compare only between sites with like neighbours, and to about 0.03 electron. In our tests an imbalance of under 0.2 electron followed the gradient poorly.", "Where the asymmetry is near 1, Vzz's sign and axis say little."]}, "run_times": {"this_property": ["r²SCAN+rVV10 single point with electric field gradients (12 atoms, 96 k-points): 14 s on 16 vCPUs (Intel Xeon).", "r²SCAN+rVV10 single point (12 atoms, 96 k-points): 16 s on 16 vCPUs (Intel Xeon).", "Together these used 8.0 vCPU-minutes."]}}